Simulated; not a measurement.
{"formula": "SrCuO2(O2)", "space_group": "P-1", "property": "band gap and magnetic moments under pressure", "method": {"name": "r²SCAN, from cells of slightly less and more volume with the shape and atoms relaxed, at 0 K", "program": "dft", "known_error": "In our tests of r²SCAN on nine mostly stiff crystals without moments, the gap's dE/d ln V was on average 1.0 eV from the measured one and its dE/dP 7 meV per GPa, though a soft crystal's error per GPa can be many times that, and those tests say nothing of a magnet's slopes."}, "notes": ["The remaining notes are on the crystal's structure and ground state.", "r²SCAN can choose the wrong magnetic order, or give one to a crystal that really has none."], "caution": "Some of these results are doubtful; see the notes after them.", "structure": {"cell": {"a": 4.476, "b": 5.661, "c": 6.469, "alpha": 76.23, "beta": 87.42, "gamma": 86}, "sites": [["Sr", "2i", 0.217, 0.0728, 0.2131], ["Cu", "2i", 0.1937, 0.3979, 0.655], ["O", "2i", 0.0692, 0.707, 0.5089], ["O", "2i", 0.269, 0.1007, 0.8158], ["O", "2i", 0.2882, 0.5942, 0.1216], ["O", "2i", 0.4896, 0.5389, 0.7782]], "relaxed_in": "r²SCAN", "starting_structure": "a calculated one from the Alexandria database"}, "values": {"gap_slope_with_pressure_meV_per_GPa": -22.1, "gap_slope_with_log_volume_eV": 1.29, "least_direct_gap_slope_with_log_volume_eV": 0.89, "log_moment_slope_with_log_volume": 2.47, "hydrostatic_bulk_modulus_GPa": 58.2}, "ground_state": {"method": "r²SCAN", "program": "dft", "energy_above_hull_meV_per_atom": 91, "band_gap_eV": 1.0, "magnetic_order": "antiferromagnetic"}, "notes_on_the_results": {"notes": ["With 2% less and more volume (steps of 0.02 in ln V), and the shape and atoms relaxed, in the same magnetic order, the pressure changes by +1.22 and −1.11 GPa, which is a bulk modulus of 58.2 GPa. Each 1% of volume changes a by 0.30%, b by 0.11% and c by 0.63%, and the angles too.", "The r²SCAN gap changes by −26 meV when squeezed and by +25 meV when stretched, so dE/d ln V is 1.29 eV and dE/dP is −22.1 meV per GPa.", "The least direct gap changes by −18 meV when squeezed and by +17 meV when stretched, so its dE/d ln V is 0.89 eV and its dE/dP is −15.3 meV per GPa.", "The integral of the spin density's size, which is 0.15 μB per atom, changes by −5.27% when squeezed and by +4.59% when stretched, so d ln m/d ln V is 2.47.", "A slope of under 1 eV in the volume is within the method's error, so even its sign is unsure.", "The remaining notes are on the crystal's structure and ground state.", "Against the structure on which the magnetic orders were first compared, the lowest one's relaxation strains the crystal by up to 3.5% and shifts atoms by up to 0.12 Å.", "Where a spin is spread over several atoms, as here, the gap in r²SCAN was typically about half of HSE06's in our tests."]}, "run_times": {"this_property": ["r²SCAN relaxation in a fixed cell, 11 runs (12 atoms, 240 k-points, spin-polarised): from 42 s (2 steps) to 87 s (6 steps) on 16 vCPUs (AMD EPYC), summing to 12 min.", "r²SCAN single point with band energies, 3 runs (12 atoms, 240 k-points, bands at 112 k-points, spin-polarised): 32 to 40 s each on 16 vCPUs (AMD EPYC), summing to 1.8 min.", "Together these used 3.7 vCPU-hours."]}}